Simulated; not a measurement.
{"formula": "Sr3AsP", "space_group": "P2_1/c", "property": "phonon spectrum", "method": {"name": "harmonic phonons by finite displacements in r²SCAN+rVV10", "program": "The DFT code for the forces and phonopy 4.13 for the interpolation, with our own scripts for the force constants and sums", "known_error": "In our tests of r²SCAN on insulators without moments, the highest optical frequency at Γ, without any longitudinal shift, was typically 1.3% from the measured one (91 crystals) and the entropy at 298 K 1.2% (62), with nine in ten within about 6 and 4%, but one soft polar mode was 30% too low."}, "notes": ["The force constants are from frozen waves at 8 distinct wavevectors, on a superlattice that is at least 16 Å across.", "The LO–TO splitting is from Born charges and ε∞ found by perturbation theory with r²SCAN.", "The optical frequencies at Γ are without the shift of the longitudinal modes.", "The sums over the modes are given whether or not the crystal survives to each temperature, and leave out anharmonicity and thermal expansion.", "An instability between the calculated wavevectors could be missed, as could a weak one to a uniform strain.", "The Debye temperature is that of a Debye spectrum with the same mean frequency, and can lie far from the usual one, which rests on the sound waves.", "The dispersion's lines are in the reciprocal axes of the conventional cell, and run from Γ up to the wave that doubles the primitive cell. A point with * is interpolated, which is least sure for the lowest branches, and can make a real mode imaginary. At ζ = 0 the longitudinal modes have their shift for that direction.", "Wavevectors q are in the reciprocal axes of the conventional cell."], "caution": "The crystal's structure or ground state is in some doubt; see the notes after the results.", "values": {"has_imaginary_modes": false, "highest_frequency_cm-1": 280, "optical_frequencies_at_gamma_cm-1": [56, 59, 63, 65, 66, 69, 75, 77, 78, 82, 82, 85, 85, 94, 95, 97, 101, 103, 107, 109, 109, 113, 114, 119, 121, 123, 123, 124, 130, 131, 131, 134, 135, 139, 142, 143, 144, 146, 147, 149, 150, 150, 156, 161, 165, 169, 175, 181, 194, 206, 216, 223, 231, 241, 242, 257, 263], "highest_longitudinal_frequency_at_gamma_cm-1": 280, "frequencies_at_zone_boundary_cm-1": {"q = (1/2, 0, 0)": [34, 36, 44, 48, 55, 67, 69, 70, 74, 76, 78, 78, 81, 84, 84, 85, 91, 91, 95, 99, 100, 106, 108, 109, 112, 112, 114, 115, 120, 121, 123, 124, 131, 132, 133, 135, 136, 136, 141, 142, 146, 151, 153, 154, 159, 160, 163, 168, 169, 181, 182, 195, 206, 218, 223, 232, 239, 258, 262, 280], "q = (1/2, 1/2, 0)": [35, 35, 60, 60, 67, 67, 71, 71, 73, 73, 75, 75, 84, 84, 84, 84, 93, 93, 98, 98, 103, 103, 111, 111, 113, 113, 115, 115, 122, 122, 124, 124, 127, 127, 134, 134, 136, 136, 139, 139, 150, 150, 152, 152, 156, 156, 159, 159, 172, 172, 203, 203, 212, 212, 232, 232, 244, 244, 268, 268], "q = (0, 1/2, 0)": [36, 36, 46, 46, 64, 64, 67, 67, 76, 76, 80, 80, 82, 82, 87, 87, 94, 94, 99, 99, 102, 102, 105, 105, 110, 110, 117, 117, 124, 124, 127, 127, 133, 133, 136, 136, 141, 141, 145, 145, 146, 146, 150, 150, 158, 158, 160, 160, 171, 171, 204, 204, 210, 210, 232, 232, 241, 241, 266, 266], "q = (0, 0, 1/2)": [40, 40, 42, 42, 64, 64, 65, 65, 73, 73, 76, 76, 82, 82, 84, 84, 86, 86, 98, 98, 107, 107, 110, 110, 118, 118, 120, 120, 123, 123, 128, 128, 130, 130, 136, 136, 141, 141, 146, 146, 148, 148, 150, 150, 154, 154, 162, 162, 180, 180, 187, 187, 218, 218, 237, 237, 244, 244, 260, 260], "q = (1/2, 0, 1/2)": [42, 42, 57, 57, 63, 63, 70, 70, 72, 72, 75, 75, 86, 86, 90, 90, 95, 95, 97, 97, 100, 100, 108, 108, 111, 111, 116, 116, 122, 122, 125, 125, 130, 130, 133, 133, 137, 137, 142, 142, 144, 144, 153, 153, 156, 156, 159, 159, 182, 182, 187, 187, 217, 217, 238, 238, 252, 252, 260, 260], "q = (0, 1/2, 1/2)": [50, 50, 50, 50, 56, 56, 63, 63, 72, 72, 75, 75, 80, 80, 92, 92, 94, 94, 101, 101, 102, 102, 110, 110, 111, 111, 121, 121, 122, 122, 125, 125, 130, 130, 135, 135, 145, 145, 145, 145, 147, 147, 151, 151, 152, 152, 159, 159, 192, 192, 192, 192, 222, 222, 227, 227, 241, 241, 261, 261], "q = (1/2, 1/2, 1/2)": [51, 51, 55, 55, 67, 67, 72, 72, 76, 76, 77, 77, 80, 80, 81, 81, 96, 96, 98, 98, 109, 109, 110, 110, 113, 113, 115, 115, 120, 120, 120, 120, 129, 129, 131, 131, 138, 138, 138, 138, 145, 145, 150, 150, 158, 158, 159, 159, 193, 193, 194, 194, 222, 222, 228, 228, 245, 245, 263, 263]}, "dispersion_cm-1": {"(ζ, 0, 0)": {"ζ = 0": [0, 0, 0, 56, 59, 63, 65, 66, 69, 75, 77, 78, 82, 82, 85, 85, 94, 95, 97, 101, 103, 107, 109, 110, 113, 114, 119, 122, 123, 123, 124, 131, 131, 131, 135, 135, 139, 142, 143, 144, 147, 149, 150, 150, 156, 161, 165, 168, 172, 175, 181, 194, 206, 216, 223, 231, 241, 257, 263, 280], "ζ = 1/4*": [19, 22, 44, 54, 57, 59, 66, 66, 70, 72, 77, 80, 82, 82, 83, 89, 92, 95, 96, 98, 105, 106, 110, 111, 112, 112, 115, 119, 122, 122, 124, 127, 129, 130, 134, 134, 140, 141, 144, 144, 145, 149, 150, 152, 155, 161, 164, 169, 172, 178, 181, 194, 206, 217, 223, 232, 240, 257, 263, 280], "ζ = 1/2": [34, 36, 44, 48, 55, 67, 69, 70, 74, 76, 78, 78, 81, 84, 84, 85, 91, 91, 95, 99, 100, 106, 108, 109, 112, 112, 114, 115, 120, 121, 123, 124, 131, 132, 133, 135, 136, 136, 141, 142, 146, 151, 153, 154, 159, 160, 163, 168, 169, 181, 182, 195, 206, 218, 223, 232, 239, 258, 262, 280]}, "(0, ζ, 0)": {"ζ = 0": [0, 0, 0, 56, 59, 63, 65, 66, 71, 75, 77, 78, 82, 82, 85, 85, 95, 95, 97, 101, 103, 109, 109, 109, 113, 114, 119, 121, 123, 123, 129, 130, 131, 131, 134, 139, 141, 143, 143, 144, 147, 147, 149, 150, 150, 156, 161, 165, 169, 175, 194, 206, 210, 216, 223, 237, 242, 257, 257, 263], "ζ = 1/4*": [21, 25, 36, 54, 57, 61, 67, 68, 72, 75, 80, 81, 82, 83, 83, 86, 91, 97, 97, 101, 103, 103, 109, 109, 112, 114, 118, 119, 120, 125, 125, 130, 130, 135, 135, 136, 141, 142, 143, 145, 147, 148, 148, 151, 155, 157, 157, 167, 170, 171, 197, 207, 207, 215, 226, 236, 240, 249, 263, 265], "ζ = 1/2": [36, 36, 46, 46, 64, 64, 67, 67, 76, 76, 80, 80, 82, 82, 87, 87, 94, 94, 99, 99, 102, 102, 105, 105, 110, 110, 117, 117, 124, 124, 127, 127, 133, 133, 136, 136, 141, 141, 145, 145, 146, 146, 150, 150, 158, 158, 160, 160, 171, 171, 204, 204, 210, 210, 232, 232, 241, 241, 266, 266]}, "(0, 0, ζ)": {"ζ = 0": [0, 0, 0, 56, 61, 63, 65, 66, 69, 75, 77, 78, 82, 82, 85, 85, 94, 95, 98, 101, 103, 107, 109, 109, 113, 114, 119, 121, 123, 123, 124, 131, 131, 132, 135, 138, 142, 142, 143, 144, 147, 149, 150, 150, 153, 156, 164, 165, 175, 180, 181, 194, 216, 223, 231, 237, 241, 243, 257, 263], "ζ = 1/4*": [20, 23, 38, 55, 58, 63, 66, 67, 69, 71, 75, 78, 81, 82, 85, 85, 92, 95, 97, 101, 105, 106, 109, 109, 115, 117, 120, 121, 122, 123, 125, 128, 128, 133, 135, 137, 140, 140, 145, 146, 146, 147, 150, 153, 157, 157, 161, 166, 171, 181, 182, 193, 216, 221, 233, 239, 243, 243, 258, 262], "ζ = 1/2": [40, 40, 42, 42, 64, 64, 65, 65, 73, 73, 76, 76, 82, 82, 84, 84, 86, 86, 98, 98, 107, 107, 110, 110, 118, 118, 120, 120, 123, 123, 128, 128, 130, 130, 136, 136, 141, 141, 146, 146, 148, 148, 150, 150, 154, 154, 162, 162, 180, 180, 187, 187, 218, 218, 237, 237, 244, 244, 260, 260]}}, "density_of_states": {"bin_width_cm-1": 20, "percent_of_modes": [0, 2, 5, 13, 12, 15, 16, 16, 4, 4, 3, 5, 3, 3]}, "mean_frequency_cm-1": 130, "mean_frequency_by_element_cm-1": {"Sr": 108, "As": 123, "P": 204}, "debye_temperature_of_the_mean_frequency_K": 250, "widest_gap_cm-1": 0, "zero_point_energy_meV_per_atom": 24.2, "vibrational_free_energy_meV_per_atom": {"50 K": 23, "100 K": 18, "200 K": -6, "298 K": -42, "600 K": -195, "1000 K": -458}, "vibrational_entropy_J_per_K_mol_atoms": {"50 K": 5.4, "100 K": 15.5, "200 K": 30.1, "298 K": 39.5, "600 K": 56.6, "1000 K": 69.3}, "isochoric_heat_capacity_J_per_K_mol_atoms": {"50 K": 10.2, "100 K": 18.5, "200 K": 23.0, "298 K": 24.0, "600 K": 24.7, "1000 K": 24.9}, "isochoric_specific_heat_at_298_K_J_per_g_K": 0.325, "mean_on_site_force_constant_N_per_m": {"Sr": 69, "As": 72, "P": 81}, "rms_displacement_along_one_axis_at_298_K_Å": {"Sr": 0.112, "As": 0.106, "P": 0.104}, "rms_displacement_along_one_axis_at_0_K_Å": {"Sr": 0.046, "As": 0.046, "P": 0.055}, "rms_displacement_by_axis_at_298_K_Å": {"Sr": {"a": 0.105, "b": 0.115, "c": 0.115}, "As": {"a": 0.099, "b": 0.112, "c": 0.109}, "P": {"a": 0.106, "b": 0.1, "c": 0.105}}}, "structure": {"cell": {"a": 8.875, "b": 8.351, "c": 8.576, "beta": 98.25}, "sites": [["Sr", "4e", 0.0609, 0.009, 0.2241], ["Sr", "4e", 0.2775, 0.1129, 0.5882], ["Sr", "4e", 0.3754, 0.6969, 0.4965], ["As", "4e", 0.4166, 0.0727, 0.2639], ["P", "4e", 0.0557, 0.7196, 0.0117]], "relaxed_in": "r²SCAN+rVV10", "starting_structure": "a calculated one from the Alexandria database"}, "ground_state": {"method": "r²SCAN+rVV10", "program": "dft", "energy_above_hull_meV_per_atom": 30, "magnetic_order": "none"}, "notes_on_the_results": {"notes": ["The zone's boundary is listed only where a wave doubles the cell. The softest mode there has 69% of its kinetic energy on Sr and 30% on As, and moves the atoms mostly along c. Sr moves furthest.", "The spectrum has no gap wider than 6 cm⁻¹.", "The remaining notes are on the crystal's structure and ground state.", "At its size, the gap in r²SCAN+rVV10 is typically 20 to 40% too narrow, by our tests, and can be under half the real one."]}, "run_times": {"this_property": ["r²SCAN+rVV10 single point, 139 runs: from 21 s (20 atoms, 96 k-points) to 91 s (40 atoms, 48 k-points) on 16 vCPUs (AMD EPYC), summing to 2.5 h.", "r²SCAN DFPT permittivity and Born charges with their ground state (20 atoms, 36 k-points, further k-points of its own for the field's response): 3.2 min on 16 vCPUs (AMD EPYC).", "phonopy, phonon spectrum and thermal properties from given force constants (20 atoms): 5 s on 4 vCPUs (AMD EPYC).", "phonopy, phonon density of states from given force constants (20 atoms): 2 s on 4 vCPUs (AMD EPYC).", "phonopy, phonon dispersion from given force constants (20 atoms): 1 s on 4 vCPUs (AMD EPYC).", "Together these used 41 vCPU-hours."]}}